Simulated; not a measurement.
{"reaction": "[Ni(H₂O)₆]²⁺ + C₄H₁₃N₃ ⇌ [Ni(C₄H₁₃N₃)(H₂O)₃]²⁺ + 3 H₂O", "what": "Binding of C₄H₁₃N₃, to give Ni(II) with 1 × diethylenetriamine, at a net charge of +2", "ligand": {"name": "diethylenetriamine", "as_a_neutral_molecule": "C₄H₁₃N₃", "SMILES_without_its_movable_protons,_and_with_its_donors_numbered": "[NH2:1]CC[NH:2]CC[NH2:3]"}, "about": "An equilibrium in water at 25 °C and infinite dilution, of the sort that decides what wet etches, cleans and polishes dissolve and keep in solution. A complex here has one central atom, and is given in its lowest form found, with whatever number of bound waters that has. Ions and ligands are crossed to fill series, so many of these species would really precipitate, polymerise or react further, or form too slowly to be seen, and none of that is considered.", "series": ["Binding of C₄H₁₃N₃, to give M(II) with 1 × diethylenetriamine, at a net charge of +2", "Binding of L, with a charge of 0, to give Ni(II) with 1 × L, at a net charge of +2", "Binding of C₄H₁₃N₃, to give Ni(II) with n × diethylenetriamine, at a net charge of +2"], "method": {"solvent": "There are two models of the water, both inside a continuum. The fuller one gives each solute 12 explicit outer waters, beyond any that are bound to its centre. The other has no outer waters. The continuum has no hydrogen bonds, and hydrates small or highly charged ions too weakly, so without outer waters a reaction that neutralises charge is often too favourable by many powers of ten.", "structures": "The learned potential OrbMol-v2, with a cheap continuum and corrections from DFT, searched the number of bound waters, the donors, the protons' places, the shape and the conformation. The lowest forms were then relaxed in B3LYP-D4 by PySCF, in C-PCM water with SMD's radii, with def2-SVP on H to F, def2-TZVP on heavier atoms (less the main groups' f functions), and diffuse functions on N, chalcogens and halogens. They were ranked by their free energy in ωB97M-V, the main method, less 8 kJ/mol for each bound water, which is our estimate of its gain from outer waters. The lowest was given outer waters, as were any close second and any likely form with one or two more bound waters, which may last only among outer ones. The lowest of those was then taken, by that method and the potential's vibrations, or by DFT's own where those were in doubt. It's used in every method. The model with no outer waters uses the form from which that cluster was begun, which needn't be its own lowest. Except under its clusters, a species is described below as it is with no outer waters.", "outer_waters": "The learned potential searched about 250 arrangements of the outer waters on that form, and B3LYP-D4 relaxed the whole of the likeliest cluster in which the solute keeps its protons and ligands. Its vibrations are from one-sided differences of DFT's forces, less the potential's estimate of their anharmonic error. A solute X has the chemical potential of X(H₂O)₁₂, less that of (H₂O)₁₂ at a twelfth of the liquid's concentration. One minimum so stands for the liquid's many arrangements. Bound waters may come off as it relaxes, which leaves more than 12 outer ones, and those further ones are subtracted at water's own chemical potential. The solute's conformation isn't searched again among the waters, so it may keep an inner hydrogen bond that they would really open. A free ligand, or an ion with only water's ligands, usually has the mean of two or three independent searches. Any CCSD(T) value with outer waters is ωB97M-V's, plus what CCSD(T) changes in the reaction without them, in which each proton is for this counted as H₃O⁺ less H₂O. There is none if a species has another form among the waters.", "free_energies": "All methods share the terms for nuclear motion: a rigid rotor with B3LYP-D4's unscaled harmonic vibrations, from differences of its forces, with Grimme's free-rotor entropy for modes under about 100 cm⁻¹. Small imaginary wavenumbers, which waters' nearly free turns often give, count as real. The terms include the spin's multiplicity and the symmetry number, which for a complex and its clusters is that of its donors on the nearest ideal polyhedron, halved if it's chiral and its ligand isn't. A linear complex has the whole molecule's, if that is larger. Other forms, conformers and orbital degeneracy aren't counted. Solutes are at 1 mol/L, and water is the pure liquid.", "energies": "Final energies are single points by PySCF, in the def2-TZVPD basis with density fitting, in SMD's continuum of water at 25 °C, with SMD18's radii for Br and I and at least 2 Å for each metal. Elements past Kr have def2's scalar-relativistic core potentials, and there is no other relativity, no spin–orbit coupling and no counterpoise correction. The second continuum is C-PCM, with 1.2 times the van der Waals radii (1.32 Å for H, and at least 2.4 Å for metals) and no surface tensions. The values in a vacuum are on the same structures. There most ions with two or more negative charges don't bind their last electrons, which only the basis holds in. Open shells are unrestricted. Several fillings of the centre's open shell were tried where its levels lie close. ", "water": "With outer waters, a water molecule's chemical potential is the step from (H₂O)₁₂ to (H₂O)₁₃, by the means of about 16 searches of each. Without them, it's that of one molecule in the continuum, at 55.34 mol/L.", "properties": "Charges, spins and Wiberg's bond orders are of ωB97M-V's orbitals in SMD, in intrinsic atomic orbitals that are built on the free atoms' Hartree–Fock orbitals. The frontier levels are that calculation's too, where the lowest empty one is often a diffuse state, and the dipole is about the centre of mass.", "tests": "Of 464 species that were searched again with twice the starts, 13 came out over 14 kJ/mol lower with outer waters, which is 2.5 powers of ten in a constant, and 13 as much higher. The largest fall was 25 kJ/mol. Of 925 searches of outer waters on ions that had several, 1 ended over 25 kJ/mol above their middle one, or the lower of two. Such a stray is left out, but wouldn't be noticed in a complex with a ligand, which nearly always has only one. In 189 reactions with no outer waters, ωB97M-V/def2-QZVPPD was 2.9 kJ/mol from the main method on average (4.2% of their free energies' mean size). In 189 reactions with no outer waters, ωB97M-V by Psi4 was 0.9 kJ/mol from the main method on average (1.3% of their free energies' mean size).", "runs": "The runs below include those on rival forms, whose warnings needn't apply to the forms that are used."}, "results": [{"model": "with 12 outer waters", "equation": "[Ni(H₂O)₆]²⁺ + C₄H₁₃N₃ ⇌ [Ni(C₄H₁₃N₃)(H₂O)₃]²⁺ + 3 H₂O", "known_error": "Against 553 binding constants that were measured, or follow from measured constants, ωB97M-V's values with 12 outer waters were 2.5 powers of ten off on average (50% of their mean size), with a mean error of +1.8. The other methods' average misses were: PBE0-D3(BJ) 3.3, r²SCAN-D4 2.9, CCSD(T) 2.5 (on 131). Between like-charged cases that differ only in the ion or the ligand, the 2741 changes were off by 67% of their measured mean size, and 92% of the 1754 of a power of ten or more had the right sign. Within one oxidation state, the 2708 changes were off by 67% of their measured mean size, and 92% of the 1736 of a power of ten or more had the right sign. The check of ωB97M-V, whose marks were 2 powers of ten, 50% and 85%, was missed. For the 80 with a ligand that we class, like this one, as binding by three or more donors, the mean error was +6.2, with a standard deviation of 4.0. For the 78 with this case's charges, the mean error was +2.4, with a standard deviation of 1.8. For the 43 with this ion, the mean error was +3.4, with a standard deviation of 2.5. For the 3 with this ligand, the mean error was +4.5.", "scatter": "Independent searches of one solute's outer waters scatter by about 6 kJ/mol, which here is a standard deviation of about 1.3 in the value.", "log₁₀ K of binding": {"ωB97M-V": 15.6, "PBE0-D3(BJ)": 17.1, "r²SCAN-D4": 14.6}, "agreement": "The 3 methods agree in sign, and span 2.5, or 16% of ωB97M-V's value. They share the structures and the model of the water, whose errors aren't in that spread."}, {"model": "with no outer waters", "equation": "[Ni(H₂O)₆]²⁺ + C₄H₁₃N₃ ⇌ [Ni(C₄H₁₃N₃)(H₂O)₃]²⁺ + 3 H₂O", "known_error": "Against 553 binding constants that were measured, or follow from measured constants, ωB97M-V's values with no outer waters were 9.3 powers of ten off on average (185% of their mean size), with a mean error of +9.3. The other methods' average misses were: PBE0-D3(BJ) 10.0, r²SCAN-D4 10.1, LC-ωPBE-D3(BJ) 10.4, CCSD(T) 9.1 (on 188). Between like-charged cases that differ only in the ion or the ligand, the 2741 changes were off by 121% of their measured mean size, and 93% of the 1754 of a power of ten or more had the right sign. Within one oxidation state, the 2708 changes were off by 120% of their measured mean size, and 93% of the 1736 of a power of ten or more had the right sign. The check of ωB97M-V, whose marks were 2 powers of ten, 50% and 85%, was missed. For the 80 with a ligand that we class, like this one, as binding by three or more donors, the mean error was +16.8, with a standard deviation of 9.9. For the 78 with this case's charges, the mean error was +4.3, with a standard deviation of 3.5. For the 43 with this ion, the mean error was +9.3, with a standard deviation of 5.4. For the 3 with this ligand, the mean error was +10.7.", "log₁₀ K of binding": {"ωB97M-V": 21.0, "PBE0-D3(BJ)": 22.8, "r²SCAN-D4": 21.5, "LC-ωPBE-D3(BJ)": 25.6}, "agreement": "The 4 methods agree in sign, and span 4.6, or 22% of ωB97M-V's value. They share the structures and the model of the water, whose errors aren't in that spread.", "in_another_continuum": {"ωB97M-V in C-PCM": 24.1}}], "free_energy's_parts_kJ_per_mol": {"ωB97M-V energy in a vacuum": -156.4, "ωB97M-V SMD solvation": 60.7, "B3LYP-D4 nuclear motion, with spin and symmetry": -24.2, "total with no outer waters": -119.9, "ωB97M-V change to the model with outer waters": 31.0, "total with 12 outer waters": -88.9}, "species": [{"species": "[Ni(H₂O)₆]²⁺", "spin": "triplet", "spins_tried": ["triplet"], "ωB97M-V_⟨S²⟩": 2.003, "coordination_number": 6, "shape": "octahedral", "bonds_to_the_centre": [{"donor": "H₂O", "B3LYP-D4_lengths_Å": [2.083, 2.084, 2.085, 2.086, 2.086, 2.088], "ωB97M-V_bond_orders": [0.17, 0.17, 0.17, 0.17, 0.17, 0.16]}], "ωB97M-V_charges_e": {"Ni": 1.42, "H₂O, on average": 0.1}, "ωB97M-V_spin_on_the_centre": 1.78, "most_positive_proton": {"on": "O", "ωB97M-V_charge_e": 0.436, "B3LYP-D4_bond_length_Å": 0.972}, "ωB97M-V_levels_eV": {"highest filled": -11.33, "lowest empty": 0.349}, "ωB97M-V_dipole_D": 3.65, "ωB97M-V_SMD_solvation_energy_kJ_per_mol": -916.6, "B3LYP-D4_zero_point_energy_kJ_per_mol": 390.5, "B3LYP-D4_symmetric_stretch_of_the_bonds_to_the_centre_cm⁻¹": 361, "symmetry_number": 24, "searched": {"relaxations by the learned potential": 264, "constitutions ranked by DFT": 7, "forms that DFT began to relax": 5}, "its_clusters_with_outer_waters": [{"hydrogen_bonds_given_to_the_outer_waters": 12, "hydrogen_bonds_taken_from_them": 6, "ωB97M-V_charge_on_them_e": 0.51, "B3LYP-D4_bonds_to_the_centre_Å": {"H₂O": [2.1, 2.103, 2.104, 2.112, 2.113, 2.114]}, "ωB97M-V_chemical_potential_less_that_with_no_outer_waters_kJ_per_mol": -19.2}, {"hydrogen_bonds_given_to_the_outer_waters": 12, "hydrogen_bonds_taken_from_them": 5, "ωB97M-V_charge_on_them_e": 0.55, "B3LYP-D4_bonds_to_the_centre_Å": {"H₂O": [2.098, 2.099, 2.101, 2.102, 2.119, 2.124]}, "ωB97M-V_chemical_potential_less_that_with_no_outer_waters_kJ_per_mol": -19.9}, {"hydrogen_bonds_given_to_the_outer_waters": 12, "hydrogen_bonds_taken_from_them": 5, "ωB97M-V_charge_on_them_e": 0.56, "B3LYP-D4_bonds_to_the_centre_Å": {"H₂O": [2.079, 2.094, 2.108, 2.108, 2.121, 2.14]}, "ωB97M-V_chemical_potential_less_that_with_no_outer_waters_kJ_per_mol": -19.3}]}, {"species": "C₄H₁₃N₃", "spin": "singlet", "most_positive_proton": {"on": "N", "ωB97M-V_charge_e": 0.298, "B3LYP-D4_bond_length_Å": 1.021}, "ωB97M-V_most_negative_donor's_charge_e": -0.73, "ωB97M-V_levels_eV": {"highest filled": -8.738, "lowest empty": 1.395}, "ωB97M-V_dipole_D": 3.0, "ωB97M-V_SMD_solvation_energy_kJ_per_mol": -45.1, "B3LYP-D4_zero_point_energy_kJ_per_mol": 483.0, "symmetry_number": 1, "searched": {"relaxations by the learned potential": 176, "constitutions ranked by DFT": 1, "forms that DFT began to relax": 5}, "its_clusters_with_outer_waters": [{"hydrogen_bonds_given_to_the_outer_waters": 1, "hydrogen_bonds_taken_from_them": 3, "ωB97M-V_charge_on_them_e": -0.32, "ωB97M-V_chemical_potential_less_that_with_no_outer_waters_kJ_per_mol": 2.6}, {"hydrogen_bonds_given_to_the_outer_waters": 0, "hydrogen_bonds_taken_from_them": 3, "ωB97M-V_charge_on_them_e": -0.36, "ωB97M-V_chemical_potential_less_that_with_no_outer_waters_kJ_per_mol": -0.1}, {"hydrogen_bonds_given_to_the_outer_waters": 1, "hydrogen_bonds_taken_from_them": 3, "ωB97M-V_charge_on_them_e": -0.36, "ωB97M-V_chemical_potential_less_that_with_no_outer_waters_kJ_per_mol": -2.3}]}, {"species": "[Ni(C₄H₁₃N₃)(H₂O)₃]²⁺", "spin": "triplet", "spins_tried": ["triplet", "singlet"], "ωB97M-V_⟨S²⟩": 2.004, "coordination_number": 6, "shape": "octahedral", "opposite_each_other": ["H₂O and amine N (like atom 1) of C₄H₁₃N₃", "H₂O and amine N (like atom 1) of C₄H₁₃N₃", "H₂O and amine N (like atom 2) of C₄H₁₃N₃"], "bonds_to_the_centre": [{"donor": "amine N (like atom 1) of C₄H₁₃N₃", "B3LYP-D4_lengths_Å": [2.093, 2.093], "ωB97M-V_bond_orders": [0.23, 0.23]}, {"donor": "amine N (like atom 2) of C₄H₁₃N₃", "B3LYP-D4_lengths_Å": [2.097], "ωB97M-V_bond_orders": [0.22]}, {"donor": "H₂O", "B3LYP-D4_lengths_Å": [2.132, 2.155, 2.16], "ωB97M-V_bond_orders": [0.14, 0.14, 0.13]}], "ωB97M-V_charges_e": {"Ni": 1.32, "C₄H₁₃N₃": 0.43, "H₂O, on average": 0.08}, "ωB97M-V_spin_on_the_centre": 1.72, "most_positive_proton": {"on": "O", "ωB97M-V_charge_e": 0.432, "B3LYP-D4_bond_length_Å": 0.971}, "ωB97M-V_levels_eV": {"highest filled": -9.515, "lowest empty": 0.566}, "ωB97M-V_dipole_D": 1.9, "ωB97M-V_SMD_solvation_energy_kJ_per_mol": -808.6, "B3LYP-D4_zero_point_energy_kJ_per_mol": 697.8, "symmetry_number": 1, "searched": {"relaxations by the learned potential": 440, "constitutions ranked by DFT": 56, "forms that DFT began to relax": 18}, "other_forms": [{"form": "[Ni(C₄H₁₃N₃)(H₂O)₂]²⁺", "spin": "triplet", "shape": "square pyramidal", "donors": {"amine N (like atom 1) of C₄H₁₃N₃": 2, "amine N (like atom 2) of C₄H₁₃N₃": 1, "H₂O": 2}, "free_energy_above_it_with_no_outer_waters_kJ_per_mol": {"ωB97M-V": 17.3, "PBE0-D3(BJ)": 10.4, "r²SCAN-D4": 17.0, "LC-ωPBE-D3(BJ)": 8.2}}, {"form": "[Ni(C₄H₁₃N₃)(H₂O)]²⁺", "spin": "singlet", "shape": "square planar", "donors": {"amine N (like atom 1) of C₄H₁₃N₃": 2, "amine N (like atom 2) of C₄H₁₃N₃": 1, "H₂O": 1}, "free_energy_above_it_with_no_outer_waters_kJ_per_mol": {"ωB97M-V": 54.3, "PBE0-D3(BJ)": 48.4, "r²SCAN-D4": 41.5, "LC-ωPBE-D3(BJ)": 21.8}}], "B3LYP-D4_harmonic_wavenumbers_cm⁻¹": "62 98 103 120 127 141 144 155 158 163 176 224 234 241 261 272 291 323 336 379 435 437 443 453 472 502 565 572 578 594 598 665 791 866 877 896 962 981 989 1037 1039 1066 1080 1094 1128 1177 1235 1281 1311 1316 1331 1352 1394 1395 1418 1448 1460 1462 1472 1488 1582 1584 1585 1587 1592 3041 3042 3066 3068 3100 3102 3136 3149 3483 3484 3530 3555 3556 3752 3753 3754 3827 3828 3828", "B3LYP-D4_atoms_Å": "Ni 0.000 0.000 0.000; N -1.633 0.305 1.273; C -1.563 1.676 1.826; C -0.947 2.622 0.797; N 0.291 2.067 0.205; C 1.546 2.255 0.966; C 1.722 1.194 2.050; N 1.463 -0.151 1.489; H -2.484 0.191 0.716; H -1.696 -0.381 2.027; H -2.558 2.049 2.112; H -0.956 1.642 2.739; H -0.759 3.606 1.259; H -1.656 2.768 -0.031; H 0.415 2.490 -0.715; H 2.370 2.176 0.242; H 1.590 3.261 1.417; H 1.019 1.358 2.876; H 2.737 1.269 2.469; H 1.228 -0.808 2.236; H 2.309 -0.518 1.046; O -0.247 -2.110 -0.173; O -1.332 0.160 -1.686; O 1.507 -0.173 -1.537; H -1.097 -2.355 -0.574; H -0.223 -2.584 0.674; H -0.820 0.299 -2.500; H -1.950 0.907 -1.647; H 2.253 0.439 -1.427; H 1.909 -1.055 -1.580", "its_clusters_with_outer_waters": [{"hydrogen_bonds_given_to_the_outer_waters": 7, "hydrogen_bonds_taken_from_them": 2, "ωB97M-V_charge_on_them_e": 0.36, "B3LYP-D4_bonds_to_the_centre_Å": {"amine N (like atom 1) of C₄H₁₃N₃": [2.106, 2.109], "amine N (like atom 2) of C₄H₁₃N₃": [2.112], "H₂O": [2.13, 2.142, 2.143]}, "ωB97M-V_chemical_potential_less_that_with_no_outer_waters_kJ_per_mol": -15.4}], "the_first_cluster's_B3LYP-D4_atoms_Å": "Ni 0.000 0.000 0.000; N -1.735 0.179 1.186; C -1.790 1.522 1.797; C -1.083 2.541 0.904; N 0.235 2.050 0.452; C 1.361 2.175 1.401; C 1.440 0.988 2.360; N 1.325 -0.281 1.612; H -2.546 0.026 0.584; H -1.758 -0.552 1.904; H -2.827 1.850 1.966; H -1.307 1.472 2.781; H -0.990 3.504 1.435; H -1.685 2.712 0.000; H 0.483 2.548 -0.403; H 2.281 2.214 0.800; H 1.295 3.114 1.976; H 0.626 1.023 3.094; H 2.385 1.044 2.924; H 1.066 -1.038 2.244; H 2.230 -0.540 1.215; O -0.366 -2.085 -0.337; O -1.148 0.430 -1.742; O 1.740 0.053 -1.247; H -1.349 -2.245 -0.345; H -0.023 -2.645 0.406; H -0.869 -0.118 -2.516; H -2.120 0.250 -1.659; H 1.651 0.402 -2.162; H 2.255 -0.784 -1.324; O -3.127 -0.773 -4.405; H -2.152 -0.879 -4.324; H -3.440 -1.596 -4.810; O -3.734 -0.292 -1.774; H -4.458 0.358 -1.612; H -3.694 -0.468 -2.745; O -3.023 -2.515 -0.386; H -3.382 -2.486 0.513; H -3.387 -1.714 -0.839; O -5.727 1.536 -1.260; H -6.235 1.318 -0.463; H -5.375 2.424 -1.087; O 0.708 -3.090 -2.588; H 0.418 -4.000 -2.754; H 0.246 -2.800 -1.755; O 1.429 1.109 -3.799; H 2.172 1.475 -4.301; H 0.819 1.863 -3.605; O 3.197 -3.057 1.228; H 3.805 -3.803 1.341; H 3.204 -2.860 0.259; O 0.593 -3.566 1.719; H 1.574 -3.444 1.605; H 0.432 -4.518 1.642; O -0.380 -0.974 -3.986; H 0.043 -1.778 -3.603; H 0.342 -0.325 -4.132; O -0.554 2.804 -2.982; H -0.328 3.513 -2.362; H -0.850 2.046 -2.422; O 3.052 -2.368 -1.427; H 3.838 -2.427 -1.990; H 2.315 -2.789 -1.936; O -1.193 -2.013 3.213; H -1.660 -2.560 3.861; H -0.570 -2.624 2.762"}], "run_times": ["a search by a learned potential (OrbMol-v2, with a cheap continuum), with single points by B3LYP-D4 in C-PCM water in PySCF, 3 runs (3 to 20 atoms): 18 to 172 s each on 8 vCPUs (AMD EPYC, Intel Xeon).", "relaxation of the likeliest forms by B3LYP-D4 in C-PCM water, in PySCF, 3 runs (19 to 30 atoms): 270 to 1,460 s each on 8 vCPUs (AMD EPYC).", "a search by a learned potential (OrbMol-v2, with a cheap continuum), with single points and forces by B3LYP-D4 in C-PCM water in PySCF (19 atoms): 189 s on 8 vCPUs (AMD EPYC).", "relaxation of the likeliest forms by B3LYP-D4 in C-PCM water, in PySCF (3 atoms): 17 s on 4 vCPUs (AMD EPYC).", "vibrations by B3LYP-D4 in C-PCM water, in PySCF (3 atoms): 5 s on 4 vCPUs (AMD EPYC).", "def2-TZVPD single points in PySCF, in four functionals in SMD water, and in ωB97M-V also in C-PCM and a vacuum, 15 runs (3 to 30 atoms): 11 to 1,725 s each on 4 vCPUs (AMD EPYC, Intel Xeon).", "vibrations by B3LYP-D4 in C-PCM water, in PySCF, 5 runs (19 to 30 atoms): 150 to 1,639 s each on 16 vCPUs (AMD EPYC).", "a search of outer waters by a learned potential (OrbMol-v2, with a cheap continuum), 7 runs (55 to 66 atoms): 591 to 1,585 s each on 32 vCPUs (AMD EPYC, Intel Xeon).", "relaxation with outer waters by B3LYP-D4 in C-PCM water, in PySCF, 6 runs (55 to 56 atoms): 535 to 1,260 s each on 16 vCPUs (AMD EPYC, Intel Xeon).", "vibrations with outer waters by B3LYP-D4 in C-PCM water, in PySCF, 20 runs (55 to 66 atoms): 1,530 to 3,667 s each on 32 vCPUs (AMD EPYC, Intel Xeon).", "def2-TZVPD single points in PySCF, in three functionals in SMD water, 6 runs (55 to 56 atoms): 849 to 1,486 s each on 16 vCPUs (AMD EPYC, Intel Xeon).", "a search by a learned potential (OrbMol-v2, with a cheap continuum), with single points and forces by B3LYP-D4 in C-PCM water in PySCF, 2 runs (36 atoms): 1,169 to 1,509 s each on 16 vCPUs (AMD EPYC).", "relaxation of the likeliest forms by B3LYP-D4 in C-PCM water, in PySCF (33 atoms): 1,046 s on 16 vCPUs (AMD EPYC).", "def2-TZVPD single points in PySCF, in four functionals in SMD water, and in ωB97M-V also in C-PCM and a vacuum (33 atoms): 1,142 s on 8 vCPUs (AMD EPYC).", "relaxation with outer waters by B3LYP-D4 in C-PCM water, in PySCF (66 atoms): 1,500 s on 32 vCPUs (AMD EPYC).", "def2-TZVPD single points in PySCF, in three functionals in SMD water (66 atoms): 1,669 s on 32 vCPUs (AMD EPYC)."]}